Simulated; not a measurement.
{"formula": "BaGa2B2O7", "space_group": "Cmcm", "property": "electric field gradients and quadrupole couplings", "method": {"name": "r²SCAN", "program": "dft", "known_error": "In our tests on 74 crystals, 83 quadrupole couplings of various elements lay typically 10% from the measured ones, and within 25% four times in five, though small ones can be far off."}, "notes": ["The gradients are for atoms at rest. Vzz is the tensor's principal value of largest size. A coupling is the size of eQVzz/h, for the isotope's tabulated quadrupole moment Q (Stone, IAEA, INDC(NDS)-0833, 2021). A site's number counts its element's sites in the structure's order.", "The remaining notes are on the crystal's structure and ground state.", "The gap in r²SCAN is typically 20 to 30% too narrow, by our tests."], "structure": {"cell": {"a": 11.707, "b": 8.73, "c": 5.81}, "sites": [["Ba", "4c", 0, 0.195, 0.25], ["Ga", "8g", 0.2085, 0.9191, 0.25], ["B", "8g", 0.1114, 0.6068, 0.25], ["O", "4c", 0, 0.6662, 0.25], ["O", "8e", 0.1336, 0, 0], ["O", "8g", 0.1336, 0.4531, 0.25], ["O", "8g", 0.1989, 0.7083, 0.25]], "relaxed_in": "r²SCAN", "starting_structure": "a measured one from the Crystallography Open Database"}, "values": {"sites": {"Ba": {"Vzz_1e21_V_per_m2": -11.7, "asymmetry": 0.68, "isotope": "137Ba", "quadrupole_coupling_size_MHz": 67.0, "highest_NQR_line_MHz": 36.0}, "Ga": {"Vzz_1e21_V_per_m2": 2.29, "asymmetry": 0.39, "Vzz_axis": "at 85° to its shortest bond (to O)", "isotope": "69Ga", "quadrupole_coupling_size_MHz": 9.48, "highest_NQR_line_MHz": 4.86}, "B": {"Vzz_1e21_V_per_m2": 2.5, "asymmetry": 0.37, "isotope": "11B", "quadrupole_coupling_size_MHz": 2.46, "highest_NQR_line_MHz": 1.26}, "O1": {"Vzz_1e21_V_per_m2": 9.16, "asymmetry": 0.59, "isotope": "17O", "quadrupole_coupling_size_MHz": 5.67, "highest_NQR_line_MHz": 1.61}, "O2": {"Vzz_1e21_V_per_m2": 7.89, "asymmetry": 0.75, "isotope": "17O", "quadrupole_coupling_size_MHz": 4.88, "highest_NQR_line_MHz": 1.35}, "O3": {"Vzz_1e21_V_per_m2": 6.36, "asymmetry": 0.24, "isotope": "17O", "quadrupole_coupling_size_MHz": 3.93, "highest_NQR_line_MHz": 1.17}, "O4": {"Vzz_1e21_V_per_m2": 7.89, "asymmetry": 0.38, "isotope": "17O", "quadrupole_coupling_size_MHz": 4.89, "highest_NQR_line_MHz": 1.43}}}, "ground_state": {"method": "r²SCAN", "program": "dft", "energy_above_hull_meV_per_atom": 0, "magnetic_order": "none"}, "notes_on_the_results": {"notes": ["By Löwdin's projections, Ga's p orbital along the axis of Vzz holds 0.39 electrons, and the two across it 0.42 each on average. These counts move charge from anions to cations, so they compare only between sites with like neighbours, and to about 0.03 electron. So small an imbalance says little about the gradient."]}, "run_times": {"this_property": ["r²SCAN single point with electric field gradients (24 atoms, 175 k-points): 10 s on 16 vCPUs (AMD EPYC).", "r²SCAN single point (24 atoms, 175 k-points): 16 s on 16 vCPUs (Intel Xeon).", "Together these used 6.9 vCPU-minutes."]}}